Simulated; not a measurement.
{"material": "GaN with Sc on 8.33% of the cation sites, as a (0001) film at +2% biaxial strain", "wanted": "its permittivity, stiffness and piezoelectric constants", "series": ["GaN with 4 Sc on cation sites, in a cell of 48 formula units, as a film: the strain changes", "GaN with 4 X on cation sites, in a cell of 48 formula units, as a film at +2% strain: the element X changes", "GaN with n Sc on cation sites, in a cell of 48 formula units, as a film at +2% strain: the number n changes"], "method": "Plane-wave PAW DFT in our DFT code, at 0 K, in a neutral periodic cell of 48 formula units, Ga44Sc4N48, with a smooth cutoff centred at 570 eV (510 in HSE06). Structures were searched with the learned potential PET-MAD, and relaxed on the forces of r²SCAN+rVV10. The cations are in one fixed quasi-random arrangement. The film is a bulk cell with no surfaces, whose plane is held at this strain from the same composition's stress-free wurtzite phase (positive is tensile). Its height is free. Values in r²SCAN, PBEsol and LDA are each relaxed again in that functional, on its own lattice. Gaps are between the last filled and the first empty level on four k-points that include Γ, after a search for lower electronic states, and HSE06's are on the r²SCAN+rVV10 structures. Optical permittivities and Born charges are by perturbation theory, on k-points that our DFT code refines. The ions' harmonic response, the stiffness and the Berry phases are by finite differences on a shifted 2×2×2 k-mesh.", "definitions": "Permittivities are relative and at fixed strain, stiffnesses are at fixed field, and piezoelectric constants are the proper ones. All are those of one domain, with no part from moving walls, hopping defects or a change of phase. Axis 3 is c, from a cation to the anion that it bonds along c, and the tensors are averaged about it. d33f = e33/C33 and e31f = e31 − e33·C13/C33 are a clamped film's, kt² = e33²/(e33² + ε₀·ε33·C33), and the sound speed is the longitudinal one at open circuit. Stiffnesses are the slopes of the stress in the strained state, and C13 is that of σ3. The effective polar frequency is that at which one vibration with all the Born charges' strength would give the ions' part of the permittivity. The shifts are means along axis 3, for a field or a strain along it, and linearity is tested only there. Coordinations are Hoppe's effective ones.", "known_errors": ["Mean errors of r²SCAN+rVV10 against measurements at room temperature, with marks that were set beforehand: undoped wurtzites' stiffness, 5% on 15 values (mark 10%); undoped wurtzites' piezoelectric constants, 17% on 6 values (mark 20%); undoped wurtzites' static permittivity, 8% on 5 values (mark 15%); d33 in wurtzite alloys other than AlScN, 57% on 4 values (mark 30%), which misses; their gain in d33, 37% on 6 changes with doping (mark 50%); wurtzites' optical permittivity, 12% on 11 values (mark 10%) and 37% on 5 changes with doping (mark 50%), which misses.", "For GaN alone, the sizes were off by these amounts: static permittivity +0 to +1% (2 values); stiffness −2 to +5% (5 values); optical permittivity +1% (1 value).", "Most alloys' measured values are films' or resonators', and laboratories differ by up to about half, so that error may not all be the method's. Strained films, GaN's piezoelectric constants and hosts other than AlN, GaN and ZnO weren't checked against measurements.", "Against denser k-meshes, in three alloys, the semilocal permittivities, stiffnesses and e33 moved by 0.2% at most, and the shears' e by under 2%.", "In 8 polar cells VASP, along our DFT code's patterns of shifts, differed on average by 12.6% in the ions' part of ε33, 1.2% in e33 and 0.3% in C33.", "In 12 nitride alloys, the standard deviation between two or three quasi-random arrangements was 0 to 8% in e33, 1 to 12% in d33f and 0 to 5% in ε33."], "phases": {"wurtzite": {"static_permittivity_33": {"r²SCAN+rVV10": 11.59, "r²SCAN": 11.65, "PBEsol": 12.3, "LDA": 11.83}, "static_permittivity_11": {"r²SCAN+rVV10": 10.44, "r²SCAN": 10.53, "PBEsol": 11.05, "LDA": 10.63}, "optical_permittivity_33": {"r²SCAN+rVV10": 5.69, "r²SCAN": 5.68, "PBEsol": 6.22, "LDA": 6.02}, "optical_permittivity_11": {"r²SCAN+rVV10": 5.65, "r²SCAN": 5.64, "PBEsol": 6.13, "LDA": 5.95}, "e33_C_per_m2": {"r²SCAN+rVV10": 1.34, "r²SCAN": 1.27, "PBEsol": 1.3, "LDA": 1.38}, "e31_C_per_m2": {"r²SCAN+rVV10": -0.3, "r²SCAN": -0.26, "PBEsol": -0.28, "LDA": -0.33}, "e15_C_per_m2": {"r²SCAN+rVV10": -0.19, "r²SCAN": -0.16, "PBEsol": -0.18, "LDA": -0.21}, "d33f_pm_per_V": {"r²SCAN+rVV10": 4.3, "r²SCAN": 4.08, "PBEsol": 4.4, "LDA": 4.38}, "e31f_C_per_m2": {"r²SCAN+rVV10": -0.73, "r²SCAN": -0.65, "PBEsol": -0.7, "LDA": -0.77}, "thickness_coupling_kt2_percent": {"r²SCAN+rVV10": 5.3, "r²SCAN": 4.8, "PBEsol": 5.0, "LDA": 5.4}, "C33_GPa": {"r²SCAN+rVV10": 312, "r²SCAN": 310, "PBEsol": 295, "LDA": 314}, "C11_GPa": {"r²SCAN+rVV10": 309, "r²SCAN": 306, "PBEsol": 291, "LDA": 311}, "C12_GPa": {"r²SCAN+rVV10": 112, "r²SCAN": 107, "PBEsol": 105, "LDA": 114}, "C13_GPa": {"r²SCAN+rVV10": 99, "r²SCAN": 96, "PBEsol": 94, "LDA": 102}, "C44_GPa": {"r²SCAN+rVV10": 95, "r²SCAN": 95, "PBEsol": 89, "LDA": 93}, "sound_speed_along_c_km_per_s": {"r²SCAN+rVV10": 7.59, "r²SCAN": 7.57, "PBEsol": 7.39, "LDA": 7.53}, "gap_eV": {"r²SCAN+rVV10": 2.26, "r²SCAN": 2.26, "PBEsol": 1.82, "LDA": 2.04, "HSE06": 3.12}, "lattice_constants_A": {"r²SCAN+rVV10": [3.27, 5.124], "r²SCAN": [3.277, 5.137], "PBEsol": [3.274, 5.133], "LDA": [3.244, 5.087]}, "what_explains_them_in_r²SCAN+rVV10": {"c_over_a": 1.567, "mean_u": 0.3841, "least_and_most_buckling_of_a_column_A": [0.52, 0.61], "volume_per_cation_site_A3": 23.72, "density_g_per_cm3": 5.717, "by_element": {"Ga": {"coordination": 4.0, "bond_A": 1.967, "bader_charge_e": 1.65, "born_charge_11_33_e": [2.68, 2.79], "shift_against_N_pm_per_MV_per_cm": 0.26, "shift_against_N_pm_per_percent_of_strain": 0.95}, "Sc": {"coordination": 4.0, "bond_A": 2.084, "bader_charge_e": 1.91, "born_charge_11_33_e": [2.95, 3.35], "shift_against_N_pm_per_MV_per_cm": 0.44, "shift_against_N_pm_per_percent_of_strain": 2.72}, "N": {"coordination": 4.0, "bond_A": 1.974, "bader_charge_e": -1.67, "born_charge_11_33_e": [-2.7, -2.84]}}, "mean_stress_in_the_plane_GPa": 7.6, "effective_polar_frequency_11_33_per_cm": [524, 496], "ions'_part_of_the_permittivity_33": {"linear": 5.9, "between fields of ±1 MV/cm": 5.9}, "with_the_ions_clamped": {"e33_C_per_m2": -0.8, "C33_GPa": 406}, "ions'_part_of_e33_C_per_m2": {"linear": 2.14, "between strains of ±0.5%": 2.14}}}}, "changes": {"from": "GaN with Sc on 8.33% of the cation sites, as a (0001) film at 0% biaxial strain", "the wurtzite phase's static permittivity along c": {"r²SCAN+rVV10": 0.49, "r²SCAN": 0.46, "PBEsol": 0.55, "LDA": 0.54, "methods_agree_on_the_sign": "yes"}, "the wurtzite phase's e33, in C/m²": {"r²SCAN+rVV10": 0.35, "r²SCAN": 0.35, "PBEsol": 0.35, "LDA": 0.36, "methods_agree_on_the_sign": "yes"}, "the wurtzite phase's d33 with its plane clamped, in pm/V": {"r²SCAN+rVV10": 1.5, "r²SCAN": 1.44, "PBEsol": 1.57, "LDA": 1.53, "methods_agree_on_the_sign": "yes"}, "the wurtzite phase's thickness coupling kt², in %": {"r²SCAN+rVV10": 2.6, "r²SCAN": 2.4, "PBEsol": 2.5, "LDA": 2.6, "methods_agree_on_the_sign": "yes"}, "the wurtzite phase's C33, in GPa": {"r²SCAN+rVV10": -41, "r²SCAN": -40, "PBEsol": -40, "LDA": -43, "methods_agree_on_the_sign": "yes"}}, "r²SCAN+rVV10_structure_of_the_wurtzite_phase": {"cell_A": [[9.809, 0.0, 0.0], [0.0, 11.326, 0.0], [0.0, 0.0, 10.248]], "fractional_positions": {"Ga": "0.9998 0.0011 0.0002; 0.1660 0.2501 0.9995; 0.0007 0.1665 0.2510; 0.1615 0.4154 0.2490; 0.9965 0.9997 0.5011; 0.1628 0.2511 0.5011; 0.9999 0.1671 0.7503; 0.1650 0.4179 0.7515; 0.9993 0.5003 0.0003; 0.1656 0.7498 0.9999; 0.0017 0.6670 0.2510; 0.1622 0.9157 0.2489; 0.9960 0.4989 0.5010; 0.1621 0.7521 0.5012; 0.0000 0.6662 0.7500; 0.1651 0.9169 0.7525; 0.3327 0.0002 0.0028; 0.5001 0.2487 0.0014; 0.3314 0.1701 0.2495; 0.5034 0.4115 0.2519; 0.5037 0.2468 0.4998; 0.3323 0.1632 0.7515; 0.3329 0.5004 0.0051; 0.4970 0.7518 0.9982; 0.3307 0.6730 0.2498; 0.5014 0.9182 0.2493; 0.5038 0.7517 0.5024; 0.3304 0.6685 0.7504; 0.5002 0.9170 0.7516; 0.6675 0.0000 0.0003; 0.8339 0.2491 0.0005; 0.6681 0.1651 0.2503; 0.8347 0.4127 0.2505; 0.6710 0.9986 0.5007; 0.8334 0.2492 0.5006; 0.6682 0.1628 0.7507; 0.8366 0.4164 0.7511; 0.6673 0.4964 0.0003; 0.8372 0.7521 0.9997; 0.8363 0.9190 0.2505; 0.6734 0.5005 0.5015; 0.8338 0.7502 0.5016; 0.6700 0.6688 0.7527; 0.8348 0.9170 0.7509", "Sc": "0.3325 0.9999 0.4924; 0.5000 0.4158 0.7442; 0.3298 0.5026 0.4870; 0.6671 0.6668 0.2423", "N": "0.0003 0.0025 0.1904; 0.1652 0.2506 0.1898; 0.9989 0.1651 0.4422; 0.1528 0.4124 0.4381; 0.0000 0.0010 0.6924; 0.1668 0.2504 0.6929; 0.0001 0.1669 0.9410; 0.1667 0.4173 0.9436; 0.9980 0.5007 0.1907; 0.1647 0.7501 0.1900; 0.9987 0.6648 0.4424; 0.1539 0.9135 0.4384; 0.0000 0.4998 0.6922; 0.1645 0.7518 0.6924; 0.0003 0.6661 0.9405; 0.1662 0.9168 0.9439; 0.3315 0.0015 0.1968; 0.5003 0.2469 0.1921; 0.3319 0.1779 0.4391; 0.5118 0.4124 0.4453; 0.3317 0.9976 0.6958; 0.5006 0.2378 0.6900; 0.3328 0.1663 0.9432; 0.4981 0.4161 0.9476; 0.3335 0.5006 0.2006; 0.4905 0.7561 0.1872; 0.3328 0.6814 0.4396; 0.5120 0.9138 0.4393; 0.3239 0.5052 0.6897; 0.5006 0.7499 0.6945; 0.3320 0.6663 0.9422; 0.4998 0.9183 0.9425; 0.6682 0.9997 0.1907; 0.8347 0.2476 0.1915; 0.6692 0.1640 0.4410; 0.8339 0.4146 0.4412; 0.6684 0.9975 0.6921; 0.8331 0.2496 0.6918; 0.6672 0.1663 0.9419; 0.8344 0.4153 0.9417; 0.6681 0.4889 0.1901; 0.8442 0.7560 0.1893; 0.6681 0.6660 0.4455; 0.8341 0.9158 0.4415; 0.6778 0.5052 0.6922; 0.8352 0.7517 0.6930; 0.6674 0.6668 0.9471; 0.8340 0.9177 0.9413"}}, "run_times": ["one phase's search with PET-MAD, and its r²SCAN+rVV10 relaxations in our DFT code (96 atoms): 119 s on 4 vCPUs (AMD EPYC).", "one phase's search with PET-MAD, and its r²SCAN+rVV10 relaxations in our DFT code (96 atoms): 130 s on 8 vCPUs (AMD EPYC).", "one phase's r²SCAN+rVV10 relaxations in our DFT code as a clamped film, with starts and steps from PET-MAD (96 atoms): 108 s on 8 vCPUs (AMD EPYC).", "r²SCAN+rVV10 relaxations and responses to fields and strains, for 1 phase, in our DFT code (96 atoms): 114 s on one H200.", "the phases relaxed again in r²SCAN, in our DFT code, with steps from PET-MAD (96 atoms): 119 s on 8 vCPUs (AMD EPYC).", "r²SCAN relaxations and responses to fields and strains, for 1 phase, in our DFT code (96 atoms): 77 s on one H200.", "the phases relaxed again in PBEsol, in our DFT code, with steps from PET-MAD (96 atoms): 73 s on 8 vCPUs (AMD EPYC).", "PBEsol relaxations and responses to fields and strains, for 1 phase, in our DFT code (96 atoms): 71 s on one H200.", "the phases relaxed again in LDA, in our DFT code, with steps from PET-MAD (96 atoms): 82 s on 8 vCPUs (AMD EPYC).", "LDA relaxations and responses to fields and strains, for 1 phase, in our DFT code (96 atoms): 56 s on one H200.", "HSE06 single points in our DFT code, with a search for lower electronic states (96 atoms): 21 s on one H200."]}